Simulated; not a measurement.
{"formula": "GaAlP2", "space_group": "R3m", "property": "thermal expansion", "method": {"name": "the quasi-harmonic approximation to first order (Grüneisen's relation), by finite displacements in r²SCAN", "program": "The DFT code for the forces and stresses, with our own scripts for the phonons and their sums", "known_error": "In our test of r²SCAN on 31 insulators without moments, mostly simple and all bonded in three dimensions, the mean coefficient near 300 K was typically 9% from the measured one, and nine in ten were within 20%, while the seven whose axes were compared, all uniaxial, were typically 1 × 10⁻⁶/K off along an axis and 4 at worst, which a crystal that expands more may exceed."}, "notes": ["The phonons are frozen waves at 4 special wavevectors, in supercells of up to 16 atoms, with the crystal pulled and pushed by up to 0.8%.", "The modes and the stiffness are kept as at 0 K, so above 300 K a real crystal's coefficient usually rises further than these do.", "The full quasi-harmonic approximation, which lets the crystal soften as it swells and here, as a simplification, takes each frequency as a straight line in the strain, tends to overshoot in insulators.", "The listed modes are at the volume of 0 K, and their Grüneisen parameters are for pressure from all sides. A single mode's is less sure than a group's, above all at a low frequency.", "Left out are defects, melting and other changes of phase, and any anharmonicity beyond the modes' shift with strain.", "A mean coefficient is over the directions, and at one temperature unless a range is named. The bulk moduli are Reuss's bound. Those at 0 and 300 K are the static lattice's at those temperatures' volumes, so they have only the softening that comes from swelling. The modes are grouped by frequency, and their Grüneisen parameters are weighted by heat capacity. Those, the thermal pressures and any compliances are at the volume of 0 K with zero-point motion, and the mean coefficient is the thermal pressure over three times the modulus there.", "Wavevectors q are in the reciprocal axes of the conventional cell.", "The remaining notes are on the crystal's structure and ground state.", "The gap in r²SCAN is typically 20 to 30% too narrow, by our tests."], "values": {"mean_linear_expansion_at_300_K_1e-6_per_K": 4.4, "expansion_by_axis_at_300_K_1e-6_per_K": {"a": 4.5, "b": 4.5, "c": 4.1}, "thermal_pressure_by_axis_at_300_K_MPa_per_K": {"a": 1.2, "b": 1.2, "c": 1.1}, "compliances_at_0_K_per_TPa": {"S11 + S12": 4.95, "S13": -1.14, "S33": 6.09}, "mean_linear_expansion_by_temperature_1e-6_per_K": {"100 K": 0.7, "200 K": 3.2, "300 K": 4.4, "400 K": 4.9, "500 K": 5.2, "700 K": 5.5, "1000 K": 5.6, "1300 K": 5.7}, "mean_linear_expansion_from_300_to_1000_K_1e-6_per_K": 5.3, "fully_quasi_harmonic_expansion_at_300_K_1e-6_per_K": 4.5, "mean_gruneisen_parameter_at_300_K": 0.68, "mean_frequency_by_third_of_the_modes_cm-1": {"lowest": 129, "middle": 293, "highest": 416}, "gruneisen_parameter_by_third_of_the_modes": {"lowest": -0.2, "middle": 1.1, "highest": 1.3}, "part_of_mean_expansion_by_third_of_the_modes_1e-6_per_K": {"lowest": -0.5, "middle": 2.4, "highest": 2.5}, "thermal_pressure_at_300_K_MPa_per_K": 1.2, "zero_point_swelling_percent_of_volume": 0.48, "volume_at_300_K_Å3_per_atom": 20.56, "density_at_300_K_g_per_cm3": 3.2, "static_bulk_modulus_GPa": 89, "bulk_modulus_at_0_K_GPa": 88, "bulk_modulus_at_300_K_GPa": 87, "heat_capacity_at_constant_pressure_at_300_K_J_per_K_mol_atoms": 21.2, "specific_heat_at_300_K_J_per_g_K": 0.534, "calculated_wavevectors": [{"at": "q = (0, 1/4, 1/2)", "percent_of_zone": 25.0, "modes_as_cm-1_and_gruneisen_parameter": [[76, -0.4], [77, -0.5], [128, -0.8], [146, 0.5], [204, 0.6], [263, 1.02], [340, 1.3], [346, 1.43], [376, 1.19], [423, 1.35], [429, 1.4], [457, 1.15]]}, {"at": "q = (1/4, 0, 1)", "percent_of_zone": 25.0, "modes_as_cm-1_and_gruneisen_parameter": [[95, -0.2], [103, -0.2], [130, -0.6], [148, 0.5], [204, 0.74], [243, 1.01], [340, 1.32], [345, 1.43], [380, 1.15], [417, 1.42], [425, 1.42], [464, 1.11]]}, {"at": "q = (1/4, 1/4, 0)", "percent_of_zone": 25.0, "modes_as_cm-1_and_gruneisen_parameter": [[108, -0.4], [131, 0.2], [166, 0.2], [191, -0.22], [229, 0.77], [286, 1.04], [327, 1.24], [345, 1.39], [380, 1.29], [398, 1.36], [420, 1.53], [443, 1.4]]}, {"at": "q = (1/4, 1/4, 3/2)", "percent_of_zone": 25.0, "modes_as_cm-1_and_gruneisen_parameter": [[108, -0.7], [127, -0.2], [140, 0.0], [190, -0.21], [238, 0.87], [289, 0.96], [339, 1.39], [344, 1.32], [376, 1.28], [409, 1.34], [417, 1.53], [440, 1.39]]}]}, "structure": {"cell": {"a": 3.866, "c": 18.936}, "sites": [["Ga", "3a", 0, 0, 0], ["Al", "3a", 0, 0, 0.4997], ["P", "3a", 0, 0, 0.125], ["P", "3a", 0, 0, 0.6249]], "relaxed_in": "r²SCAN", "starting_structure": "a guess, made by putting other elements into another crystal's structure, and relaxing or resizing it with learned potentials"}, "ground_state": {"method": "r²SCAN", "program": "dft", "energy_above_hull_meV_per_atom": 3, "magnetic_order": "none"}, "notes_on_the_results": {"notes": ["As a check, a set that samples the zone more coarsely (2 special wavevectors, in supercells of up to 16 atoms) gives a mean coefficient of 4.4 × 10⁻⁶/K and a mean Grüneisen parameter of 0.68, both at 300 K. Along an axis the two sets' coefficients differ by up to 0.0 × 10⁻⁶/K. Both sets were chosen by the learned potentials PET-OMAD and PET-MAD, which give 4.0 and 5.8 × 10⁻⁶/K for the mean coefficient at 300 K, on structures that the potentials relaxed and DFT didn't.", "In the coarser set of wavevectors, the Grüneisen parameters of the groups of modes differ by up to 0.02, and their mean frequencies by up to 1%.", "Modes with a negative Grüneisen parameter cancel 13% of what the rest adds to the mean coefficient. In the coarser set that share is 13%.", "In DFT the crystal has no imaginary mode at the wavevectors that were calculated for these numbers, near the volume that zero-point motion gives it. It is stable throughout the zone in the learned potentials PET-OMAD, PET-MAD and PET-OMat, on structures that the potentials relaxed and DFT didn't.", "A separate calculation of its harmonic spectrum, by frozen waves, found no imaginary mode at its own wavevectors."]}, "run_times": {"this_property": ["The learned potential PET-OMAD, relaxation, and quasi-harmonic phonons in supercells (4-atom unit cell): 55 s on 4 vCPUs (AMD EPYC).", "The learned potential PET-MAD, relaxation, and quasi-harmonic phonons in supercells (4-atom unit cell): 36 s on 4 vCPUs (Intel Xeon).", "The learned potential PET-OMat, relaxation, and quasi-harmonic phonons in supercells (4-atom unit cell): 67 s on 4 vCPUs (AMD EPYC).", "r²SCAN single point (4 atoms, 256 k-points): 7 s on 4 vCPUs (AMD EPYC).", "r²SCAN single point, 15 runs (4 atoms, 256 k-points): 4 to 7 s each on 4 vCPUs (AMD EPYC), summing to 85 s.", "r²SCAN single point, 112 runs (16 atoms, 64 k-points): 6 to 12 s each on 16 vCPUs (AMD EPYC), summing to 17 min.", "Together these used 4.9 vCPU-hours."]}}